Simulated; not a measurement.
{"formula": "Cs2SrInSb2", "space_group": "Ibam", "property": "relaxed structure and formation energy", "method": {"name": "r²SCAN+rVV10", "program": "dft"}, "notes": ["A learned potential took the relaxation's first steps, and DFT finished it. No distortion of lower symmetry was looked for, except any that an order of spins or orbitals brings, so the crystal may be unstable against one.", "The values with spin–orbit coupling rest on a further run, with no atom moved. All the others leave it out.", "The hull is built from a list of measured and predicted phases of these elements, in the same method. Most of those were relaxed by a learned potential and then loosely by DFT, which in a few left the potential's cell as it was.", "The states at the Fermi level are averaged over about 0.1 eV.", "The formation energy is relative to bcc Cs, fcc Sr (ferromagnetic in r²SCAN+rVV10, unlike the real metal; the moments lower that metal by about 8 meV per Sr atom), fcc In and rhombohedral Sb.", "Our list of phases has no other structure of this formula, so none was compared."], "values": {"formation_energy_eV_per_atom": -0.703, "energy_above_hull_meV_per_atom": 87, "cohesive_energy_eV_per_atom": 2.66, "band_gap_eV": 0.0, "states_at_fermi_level_per_eV_per_atom": 0.28, "unenhanced_sommerfeld_coefficient_mJ_per_K2_per_mol_of_atoms": 0.65, "density_g_per_cm3": 4.65, "volume_Å3_per_atom": 42.33, "magnetic_order": "none", "formation_energy_with_spin_orbit_eV_per_atom": -0.705, "band_gap_with_spin_orbit_eV": 0.0, "states_at_fermi_level_with_spin_orbit_per_eV_per_atom": 0.28, "dimensions_of_bonding": 3, "is_polar": false, "nearest_neighbours_Å": {"In–Sb": 3.12, "Sr–Sb": 3.28, "Cs–Sb": 3.81}, "neighbours": {"Cs": "5 Sb at 3.81 to 4.19 Å, 2 In at 4.10 Å, 2 Sr at 4.16 Å and 4 Cs (2 at 4.49 and 2 at 4.61 Å) [1 more Sb at 4.85 Å]", "Sr": "4 Sb at 3.28 Å, 2 In at 3.74 Å, 2 Sr at 3.88 Å and 4 Cs at 4.16 Å", "In": "4 Sb at 3.12 Å, 2 Sr at 3.74 Å, 2 In at 3.88 Å and 4 Cs at 4.10 Å", "Sb": "2 In at 3.12 Å, 2 Sr at 3.28 Å and 5 Cs at 3.81 to 4.19 Å [1 more Cs at 4.85 Å]"}, "lowest_mixture_of_other_formulas": [{"formula": "Cs6InSb3", "space_group": "P2_1/m", "share_of_atoms": 0.413, "formation_energy_eV_per_atom": -0.642, "structure_is_by_analogy": true}, {"formula": "Sr11InSb9", "space_group": "Iba2", "share_of_atoms": 0.318, "formation_energy_eV_per_atom": -1.229, "structure_is_from": "the Materials Project"}, {"formula": "CsInSb", "space_group": "C2/m", "share_of_atoms": 0.219, "formation_energy_eV_per_atom": -0.545, "structure_is_by_analogy": true}, {"formula": "CsIn3", "space_group": "I-4m2", "share_of_atoms": 0.05, "formation_energy_eV_per_atom": -0.278, "structure_is_from": "the Materials Project"}], "energy_above_that_mixture_meV_per_atom": 87}, "structure": {"cell": {"a": 7.484, "b": 17.494, "c": 7.761}, "sites": [["Cs", "8j", 0.2399, 0.3212, 0], ["Sr", "4a", 0, 0, 0.25], ["In", "4b", 0.5, 0, 0.25], ["Sb", "8j", 0.2323, 0.5981, 0]], "relaxed_in": "r²SCAN+rVV10", "before_relaxation": {"source": "a calculated one from the Alexandria database", "space_group": "Ibam", "cell": {"a": 7.612, "b": 17.892, "c": 7.85}, "sites": [["Cs", "8j", 0.2336, 0.3218, 0], ["Sr", "4a", 0, 0, 0.25], ["In", "4b", 0.5, 0, 0.25], ["Sb", "8j", 0.2349, 0.5976, 0]]}}, "notes_on_the_results": {"notes": ["No moments survive from a start with parallel spins.", "It has no gap, as the valence and conduction bands overlap, by at least 0.57 eV.", "With spin–orbit coupling it has no gap, as the valence and conduction bands overlap by at least 0.56 eV. Without it there is none, as they overlap by at least 0.57 eV. The two overlaps come from different k-points, so a change in them needn't all be the coupling's."], "on_the_method": {"known_error": "On compounds with a large volume per atom in our tests, it missed measured formation enthalpies by 0.06 eV per atom and volumes by 1.7% on average. Its competing phases and elements may have used any of our builds. Put on one zero, their energies agreed within 0.13 meV per atom in nine of ten, but about one magnetic run in fifty ended in another state."}}, "run_times": {"relaxation_and_ground_state": ["The learned potential PET-MAD, first guess at the structure, which DFT may not use (12 atoms): 14 s on 4 vCPUs (AMD EPYC).", "r²SCAN+rVV10 single point, 2 runs (12 atoms): 15 s (64 k-points, light settings) and 27 s (3×3×3 k-mesh, spin-polarised) on 4 vCPUs (Intel Xeon).", "r²SCAN+rVV10 single point (12 atoms, 64 k-points, spin-polarised, light settings): 6 s on 16 vCPUs (Intel Xeon).", "r²SCAN+rVV10 relaxation, 2 runs (12 atoms): 12 s (200 k-points, 2 steps) and 19 s (75 k-points, 6 steps) on 16 vCPUs (Intel Xeon).", "r²SCAN+rVV10 single point with band energies, 2 runs (12 atoms, 96 k-points): 20 s (bands at 33 k-points) and 24 s (bands at 95 k-points) on 16 vCPUs (Intel Xeon).", "r²SCAN+rVV10 single point with density of states (12 atoms, 48 k-points, 384-point k-mesh for the density of states): 23 s on 16 vCPUs (Intel Xeon).", "r²SCAN+rVV10+SOC single point with density of states (12 atoms, 48 k-points, 384-point k-mesh for the density of states): 51 s on 16 vCPUs (Intel Xeon).", "r²SCAN+rVV10+SOC single point with band energies (12 atoms, 48 k-points, bands at 10 k-points): 41 s on 16 vCPUs (Intel Xeon).", "Together these used 56 vCPU-minutes."]}}